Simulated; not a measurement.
{"formula": "YMg2Cu2", "space_group": "P2_1/m", "property": "relaxed structure and formation energy", "method": {"name": "r²SCAN", "program": "dft", "known_error": "On alloys and other crystals with few anions or none in our tests, it missed measured formation enthalpies by 0.05 eV per atom and volumes by 1.5% on average. Its competing phases and elements may have used any of our builds. Put on one zero, their energies agreed within 0.13 meV per atom in nine of ten, but about one magnetic run in fifty ended in another state."}, "notes": ["A learned potential took the relaxation's first steps, and DFT finished it. No distortion of lower symmetry was looked for, except any that an order of spins or orbitals brings, so the crystal may be unstable against one.", "The hull is built from a list of measured and predicted phases of these elements, in the same method. Most of those were relaxed by a learned potential and then loosely by DFT, which in a few left the potential's cell as it was.", "In our tests the cohesive energies of 22 transition metals missed by 0.4 eV per atom on average, and a compound carries its elements' errors in proportion.", "The states at the Fermi level are averaged over about 0.1 eV.", "A label such as Mg1 counts that element's sites, in the structure's order.", "The formation energy is relative to hcp Y (ferromagnetic in r²SCAN, unlike the real metal; the moments lower that metal by about 40 meV per Y atom), hcp Mg and fcc Cu.", "Our list of phases has no other structure of this formula, so none was compared."], "values": {"formation_energy_eV_per_atom": -0.117, "energy_above_hull_meV_per_atom": 69, "cohesive_energy_eV_per_atom": 3.18, "band_gap_eV": 0.0, "states_at_fermi_level_per_eV_per_atom": 0.47, "unenhanced_sommerfeld_coefficient_mJ_per_K2_per_mol_of_atoms": 1.11, "density_g_per_cm3": 4.46, "volume_Å3_per_atom": 19.72, "magnetic_order": "none", "dimensions_of_bonding": 3, "is_polar": false, "nearest_neighbours_Å": {"Mg–Cu": 2.56, "Y–Cu": 2.79}, "neighbours": {"Y": "6 Cu at 2.79 to 2.95 Å and 6 Mg at 3.24 to 3.47 Å", "Mg1": "5 Cu (2 at 2.68, 1 at 2.77 and 2 at 2.92 Å), 1 Mg at 3.27 Å and 3 Y (1 at 3.29 and 2 at 3.47 Å)", "Mg2": "4 Cu (1 at 2.56, 2 at 2.67 and 1 at 2.77 Å), 3 Mg (2 at 2.75 and 1 at 3.27 Å) and 3 Y (1 at 3.24 and 2 at 3.36 Å)", "Cu1": "5 Mg at 2.56 to 2.77 Å, 3 Y (1 at 2.88 and 2 at 2.95 Å) and 2 Cu at 2.98 Å", "Cu2": "4 Mg (1 at 2.68, 1 at 2.77 and 2 at 2.92 Å), 2 Cu at 2.75 Å and 3 Y (1 at 2.79 and 2 at 2.86 Å)"}, "lowest_mixture_of_other_formulas": [{"formula": "Y5Mg13Cu5", "space_group": "Cmcm", "share_of_atoms": 0.584, "formation_energy_eV_per_atom": -0.157, "structure_is_from": "the Materials Project"}, {"formula": "YMgCu4", "space_group": "F-43m", "share_of_atoms": 0.4, "formation_energy_eV_per_atom": -0.224, "structure_is_from": "the Materials Project"}, {"formula": "Y2MgCu2", "space_group": "P4/mbm", "share_of_atoms": 0.016, "formation_energy_eV_per_atom": -0.232, "structure_is_from": "the Materials Project"}], "energy_above_that_mixture_meV_per_atom": 69}, "structure": {"cell": {"a": 5.175, "b": 4.557, "c": 8.704, "beta": 106.07}, "sites": [["Y", "2e", 0.2197, 0.25, 0.2599], ["Mg", "2e", 0.2095, 0.25, 0.6364], ["Mg", "2e", 0.6438, 0.25, 0.9904], ["Cu", "2e", 0.0881, 0.25, 0.9161], ["Cu", "2e", 0.6533, 0.25, 0.5349]], "relaxed_in": "r²SCAN", "before_relaxation": {"source": "a calculated one from the Alexandria database", "space_group": "P2_1/m", "cell": {"a": 5.236, "b": 4.572, "c": 8.753, "beta": 106.21}, "sites": [["Y", "2e", 0.2193, 0.25, 0.2594], ["Mg", "2e", 0.2095, 0.25, 0.6356], ["Mg", "2e", 0.6434, 0.25, 0.9888], ["Cu", "2e", 0.088, 0.25, 0.9154], ["Cu", "2e", 0.6552, 0.25, 0.5351]]}}, "notes_on_the_results": {"notes": ["No lower state came from starting with parallel spins."]}, "run_times": {"relaxation_and_ground_state": ["The learned potential PET-MAD, first guess at the structure, which DFT may not use (10 atoms): 12 s on 4 vCPUs (Intel Xeon).", "r²SCAN single point, 2 runs (10 atoms): 21 s (168 k-points, light settings) and 29 s (48 k-points, spin-polarised) on 4 vCPUs (Intel Xeon).", "r²SCAN single point, 3 runs (10 atoms): from 12 s (168 k-points, spin-polarised, light settings) to 19 s (480 k-points) on 16 vCPUs (Intel Xeon), summing to 48 s.", "r²SCAN relaxation, 2 runs (10 atoms): 17 s (192 k-points, 5 steps) and 41 s (480 k-points, 4 steps) on 16 vCPUs (Intel Xeon).", "r²SCAN single point with band energies (10 atoms, 252 k-points, bands at 316 k-points): 30 s on 16 vCPUs (Intel Xeon).", "Together these used 40 vCPU-minutes."]}}